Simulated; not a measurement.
{"formula": "Cs3Tl3CrBr8", "space_group": "C2/m", "property": "magnetic ground state among collinear orders", "method": {"name": "r²SCAN+U+rVV10 (U = 1 eV on Cr)", "program": "dft", "known_error": "On oxides and halides with a U in our tests, it told rightly whether a magnet has a net moment or is an antiferromagnet in 158 of 184, missed measured ordered moments by 0.3 μB on average, and gave an order to 10 of 11 that really have none. Its competing phases and elements may have used any of our builds. Put on one zero, their energies agreed within 0.13 meV per atom in nine of ten, but about one magnetic run in fifty ended in another state."}, "notes": ["The moments are spins alone, and a site's is that within a sphere whose radius is about 0.4 of its atom's shortest bond.", "The values with spin–orbit coupling rest on a further run, with no atom moved and the spins started along c. All the others leave it out.", "In our tests on five chlorides and bromides, the gap in r²SCAN with a U was up to 1.5 eV too narrow.", "With a U, an order of the d orbitals can distort a crystal far more than it really does."], "caution": "Some of these results are doubtful; see the notes after them.", "structure": {"cell": {"a": 15.84, "b": 9.872, "c": 9.322, "beta": 121.28}, "sites": [["Cs", "2a", 0, 0, 0], ["Cs", "4f", 0.25, 0.25, 0.5], ["Tl", "2d", 0, 0.5, 0.5], ["Tl", "4e", 0.25, 0.25, 0], ["Cr", "2b", 0, 0.5, 0], ["Br", "4i", 0.2597, 0, 0.2432], ["Br", "4i", 0.2728, 0, 0.7904], ["Br", "8j", 0.0059, 0.3143, 0.8078]], "relaxed_in": "r²SCAN+U+rVV10 (U = 1 eV on Cr)", "starting_structure": "a calculated one from the Alexandria database"}, "values": {"magnetic_order": "ferromagnetic", "kind_of_order_is_decided_in_this_method": false, "net_moment_μB_per_formula_unit": 4.0, "magnetisation_T": 0.075, "site_moments_μB": {"Cr": 3.62}, "with_spin_orbit": {"sizes_of_spin_moments_μB": {"Cr": 3.62}, "net_spin_moment_μB_per_formula_unit": 4.0}, "without_it_on_the_same_k_points": {"sizes_of_spin_moments_μB": {"Cr": 3.62}, "net_spin_moment_μB_per_formula_unit": 4.0}, "list_of_orders": [{"order": "spins opposed in 1/3 of the Cr–Cr pairs at 9.33 Å", "energy_meV_per_magnetic_atom": -0.2}, {"order": "spins opposed in 2/3 of the Cr–Cr pairs at 9.33 Å", "energy_meV_per_magnetic_atom": -0.1}, {"order": "spins opposed in all of the Cr–Cr pairs at 9.33 Å", "energy_meV_per_magnetic_atom": -0.1}, {"order": "parallel spins", "energy_meV_per_magnetic_atom": 0}]}, "ground_state": {"method": "r²SCAN+U+rVV10", "program": "dft", "energy_above_hull_meV_per_atom": 85}, "notes_on_the_results": {"notes": ["By their coarse meshes of k-points, the list's energies can be several meV off.", "The crystal's relaxation moved far from the starting structure.", "The crystal's relaxation began in space group R-3m with 15 atoms in the primitive cell, and didn't keep that symmetry.", "The magnetic order is undecided, since the lowest states are too close to rank with confidence. One of them has opposed spins and no net moment, and the values are for another. The spins lie 9.3 Å or more apart and hardly couple, so they would be paramagnetic at all but the lowest temperatures.", "No state is clearly lower than this one, of those found from six collinear starts. The list's distances and energies, per Cr, are from rougher runs with fewer k-points, on the structure relaxed from parallel spins. With the full k-points, and relaxed only where that promised a gain, the best other state lies 0.2 meV per Cr lower. That is so slight that parallel spins are shown by convention. The gap depends on the order: in r²SCAN+U+rVV10 and on the same k-points, another state, with opposed spins and no net moment, has a gap that is 0.08 eV wider.", "The electrons with a U may settle in several states, and this is the lowest that a search found in this cell. The orbitals with a U have less symmetry than the starting structure, and the atoms were free to follow. A run that starts from free atoms' orbitals, with high parallel spins, ends instead in a metal. That lies 13 meV per atom above the lowest state that a search of the orbitals finds, with both on a starting guess that a learned potential had relaxed and DFT hadn't."]}}